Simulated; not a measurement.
{"formula": "Ca2YAg2Al7", "space_group": "R-3m", "property": "electric field gradients and quadrupole couplings", "method": {"name": "r²SCAN", "program": "dft", "known_error": "In our tests on 74 crystals, 83 quadrupole couplings of various elements lay typically 10% from the measured ones, and within 25% four times in five, though small ones can be far off."}, "notes": ["The gradients are for atoms at rest. Vzz is the tensor's principal value of largest size. A coupling is the size of eQVzz/h, for the isotope's tabulated quadrupole moment Q (Stone, IAEA, INDC(NDS)-0833, 2021). A site's number counts its element's sites in the structure's order."], "caution": "Some of these results are doubtful; see the notes after them.", "structure": {"cell": {"a": 5.566, "c": 26.633}, "sites": [["Ca", "6c", 0, 0, 0.1429], ["Y", "3a", 0, 0, 0], ["Ag", "6c", 0, 0, 0.3355], ["Al", "3b", 0, 0, 0.5], ["Al", "18h", 0.1639, 0.8361, 0.2516]], "relaxed_in": "r²SCAN", "starting_structure": "a calculated one from the Open Quantum Materials Database"}, "values": {"sites": {"Ca": {"Vzz_1e21_V_per_m2": -0.41, "asymmetry": 0.0, "isotope": "43Ca", "quadrupole_coupling_size_MHz": 0.403, "highest_NQR_line_MHz": 0.086}, "Y": {"Vzz_1e21_V_per_m2": 3.65, "asymmetry": 0.0}, "Ag": {"Vzz_1e21_V_per_m2": -3.25, "asymmetry": 0.0}, "Al1": {"Vzz_1e21_V_per_m2": 0.56, "asymmetry": 0.0, "Vzz_axis": "along c", "isotope": "27Al", "quadrupole_coupling_size_MHz": 1.99, "highest_NQR_line_MHz": 0.597}, "Al2": {"Vzz_1e21_V_per_m2": 0.71, "asymmetry": 0.65, "Vzz_axis": "at 65° to its shortest bond (to Ag)", "isotope": "27Al", "quadrupole_coupling_size_MHz": 2.53, "highest_NQR_line_MHz": 0.708}}}, "ground_state": {"method": "r²SCAN", "program": "dft", "energy_above_hull_meV_per_atom": 38, "magnetic_order": "none"}, "notes_on_the_results": {"notes": ["By Löwdin's projections, Al1's p orbital along the axis of Vzz holds 0.67 electrons, and the two across it 0.82 each on average; Al2's p orbital along the axis of Vzz holds 0.71 electrons, and the two across it 0.88 each on average. These counts move charge from anions to cations, so they compare only between sites with like neighbours, and to about 0.03 electron. In our tests an imbalance of under 0.2 electron followed the gradient poorly.", "At Ca, Y and Ag, a coarser mesh of k-points may change the gradient by up to a quarter, or by 0.04 × 10²¹ V/m² where it is small."]}, "run_times": {"this_property": ["r²SCAN single point with electric field gradients (12 atoms, 864 k-points): 8 s on 16 vCPUs (AMD EPYC).", "r²SCAN single point with electric field gradients (12 atoms, 392 k-points): 15 s on 4 vCPUs (AMD EPYC).", "r²SCAN single point (12 atoms, 392 k-points): 19 s on 4 vCPUs (AMD EPYC).", "Together these used 4.4 vCPU-minutes."]}}